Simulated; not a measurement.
{"defect": "La in place of Hf", "place": "8.0 Å from the electrode's outer plane at interface 1, in the monoclinic HfO₂", "stack": "monoclinic HfO₂(010) between Mo(110) electrodes with 5.6 more O per nm²", "series": ["La in place of the oxide's cation, in a stack of monoclinic HfO₂(010) between Mo(110) electrodes with 5.6 more O per nm², by its depth"], "model": "The clean cell has 255 atoms and an area of 107 Å², with sides of 10.6 and 10.2 Å. It repeats the electrode and the oxide with no vacuum, so it's a shorted capacitor with two interfaces, whose outer planes of metal are 21.5 Å apart. The electrode is 5 atomic planes of bcc Mo(110). It's strained by +2.5% and −1.0% in the plane, to fit the oxide, which has r²SCAN's lattice. The oxide has 6 O atoms beyond its formula for each interface. From interface 1 to 2, its planes of 8 cations have 14, 16, 16, 16, 16, 16, 16 and 14 O atoms before, between and after them. The learned potential PET-MAD annealed its faces from 2200 K, with springs that kept the electrode whole and the layers from mixing. r²SCAN took the lowest of 3 such stacks, tried 14 local disturbances on it (none of the last round lowered it by over 0.06 eV), and relaxed its atoms and period. It is one model, and a real interface has many structures.", "method": "Plane-wave PAW DFT, with waves that fade out about a cutoff of 510 eV and end at 561, a shifted 2×2×1 k-mesh and 0.2 eV of Gaussian smearing, extrapolated to none. The meta-GGA r²SCAN and the screened hybrid HSE06 each relaxed all the atoms, and the meta-GGA LAK is a single point on r²SCAN's structures. Each functional's last run had a search for lower electronic states, and a free spin unless a note says otherwise. A hybrid gives the oxide the widest gap of these, and is the least suited to the metal. The learned potential PET-MAD relaxed 14 starts at this site. r²SCAN relaxed 3 of the resulting forms, and then the lowest with its ions moved as for a higher and a lower charge. HSE06 began from r²SCAN's lowest, from any near rival of another charge, and with those moves if a level lay near the Fermi level. Before r²SCAN's lowest form was chosen, another learned potential relaxed 64 distortions of the best so far, which gave no new form to try. The lattice is the clean stack's. Every formation energy includes r²SCAN's step to a 4×4×1 mesh, which is +0.01 eV. The oxide's band edges are its bulk's in the same functional, lined up by the potential at its inner atoms. The cell is neutral, so any charge on the defect comes from the electrodes, whose Fermi level sets it. Every value is for this cell's 9.4 × 10¹³ defects per cm², with no correction to a lone defect. Inside the oxide that density favours smaller charges, lowers a positive defect's levels and raises a negative one's. No value has vibrations or temperature.", "known_errors": "Against 10 measured barriers for electrons, in stacks with stoichiometric interfaces, HSE06 was 1.34 eV off on average (42% of their size), mostly too low. That failed our check, as it did no better between like cases than predicting no change. Against 8 measured barriers for electrons, in stacks with oxidised interfaces, HSE06 was 0.80 eV off on average (25% of their size), mostly too low. That failed our check, as it did no better between like cases than predicting no change. A defect's shift of the barrier had the measured sign in 9 of 9 cases in HSE06, as a median over sites, though 7 of those medians were under 0.1 eV. No formation energy or size of a shift was checked. Where this model's barriers differ from a real gate's, a defect inside the oxide can take another charge there, and its energy differs by about its charge times that. In r²SCAN, doubling the cell's area (at one k-point) lowered the formation energies of charged defects inside the oxide by 0.07 to 0.21 eV in HfO₂ (four cases, averaging 3.5% of their mean size) and by 0.4 to 0.5 eV in SiO₂ (three, 23%). It moved two in amorphous Al₂O₃ by −0.1 and +0.7 eV, the second of which had rebuilt the small cell's glass, and two at an interface by up to 0.06 eV. A harder search, from other random starts, agreed within 0.02 eV in 22 of 23 sampled cases, and lowered one O vacancy in a glass by 1.4 eV (23%). Both used only PET-MAD. Further starts from another learned potential lowered 5 of 50 cases by over 0.1 eV, by a median of 0.4 eV (19%) and up to 4.8, and the method says whether this case had those. No search annealed, so a lower form can still be missed, above all in a glass.", "conventions": "A formation energy exchanges atoms with double hcp La and hcp Hf. A solid element has its r²SCAN structure and no spin, and a hybrid's energy for a metal is a doubtful zero. Edges and peaks count from the Fermi level, and the near atoms' places from the defect, with z rising through the oxide from interface 1 to 2. The barrier runs from the Fermi level to the oxide's conduction edge, and HSE06's is for its own relaxed stack. The bands' shift fades towards a far electrode because the two are shorted. A peak is one in the density of Kohn–Sham states on the oxide's atoms near the defect, between −5 and +2.8 eV, and isn't a charge transition level. An orbital of both spins that lay wholly on those atoms would count as two states. The defect's charge state counts from the clean site, and is inferred from the count of electrons, the spin and the electrode's gain of Bader electrons, where those agree. Other charge states are given if they were found within 0.7 eV in r²SCAN, or 0.35 in HSE06. The electrode's gain is a tenth to four fifths of the charge, since the oxide's polarisation offsets part of it, and its outer layer can take part.", "the_site_in_the_clean_stack_in_r²SCAN": [{"atom": "Hf133", "bonds_angstrom": ["O 2.05", "O 2.05", "O 2.13", "O 2.14", "O 2.16", "O 2.24", "O 2.25"], "bader_charge": 2.73}], "formation_energy_eV": {"HSE06": 1.11, "LAK": 1.63, "r²SCAN": 1.19}, "inferred_charge_state": {"HSE06": "−1", "LAK": "−1", "r²SCAN": "−1"}, "electron_barrier_of_the_clean_interface_eV": {"HSE06": 1.67, "LAK": 1.47, "r²SCAN": 1.32}, "agreement_of_the_functionals": {"formation_energy": "the same sign in all, with a spread of 0.52 eV, or 40% of its mean size"}, "relaxed_structure": {"HSE06": {"bonds_angstrom": {"La256": {"O141": 2.23, "O117": 2.28, "O144": 2.33, "O129": 2.39, "O123": 2.41, "O126": 2.43, "O149": 2.45}}, "largest_move_of_a_host_atom_angstrom": {"within 5 Å": 0.25, "beyond": 0.1}, "near_atoms_angstrom": {"La256": [0.0, 0.0, 0.0], "O141": [-0.11, -1.94, 1.1], "O117": [0.94, -1.08, -1.77], "O144": [1.35, 1.06, 1.57], "O129": [-2.02, -1.08, -0.67], "O123": [-1.4, 1.51, -1.25], "O126": [1.47, 1.51, -1.21], "O149": [-1.49, 1.03, 1.64], "Hf137": [-1.84, -2.8, 0.4], "Hf112": [2.61, -0.03, -2.26], "Hf159": [0.01, 2.36, 2.57], "Hf113": [-2.75, 0.04, -2.18], "Hf111": [-0.01, 2.29, -2.66], "Hf139": [-2.65, 2.3, 0.38], "Hf138": [2.66, 2.33, 0.37], "O143": [-0.87, 3.34, 1.0], "O152": [2.58, -1.68, 1.89]}}, "r²SCAN": {"bonds_angstrom": {"La256": {"O141": 2.24, "O117": 2.28, "O144": 2.32, "O129": 2.4, "O123": 2.42, "O126": 2.44, "O149": 2.44}}, "largest_move_of_a_host_atom_angstrom": {"within 5 Å": 0.27, "beyond": 0.11}}}, "electrons": {"HSE06": {"oxide_edges_nearest_the_defect_in_the_clean_stack_eV": {"valence": -4.05, "conduction": 1.63}, "those_edges_as_the_layer_of_defects_shifts_them_eV": {"valence": -3.74, "conduction": 1.95}, "peaks_that_it_adds_in_that_gap": "none found", "bader_electrons_gained_by_the_electrode": -0.4, "bader_charges": {"La256": 2.18, "O141": -1.35, "O117": -1.34, "O144": -1.4, "O129": -1.35, "O123": -1.4, "O126": -1.4}, "their_changes_from_the_clean_stack": {"O141": 0.01, "O117": 0.02, "O144": 0.01, "O129": 0.01, "O123": 0.01, "O126": 0.01}, "spin_on_the_near_atoms_muB": 0.0, "shift_of_the_oxide's_bands_eV_by_distance_from_that_interface": {"4 Å": 0.2, "8 Å": 0.32, "12 Å": 0.28, "15 Å": 0.17, "17 Å": 0.08}}, "LAK": {"oxide_edges_nearest_the_defect_in_the_clean_stack_eV": {"valence": -3.37, "conduction": 1.43}, "those_edges_as_the_layer_of_defects_shifts_them_eV": {"valence": -3.08, "conduction": 1.72}, "peaks_that_it_adds_in_that_gap": "none found", "bader_electrons_gained_by_the_electrode": -0.4, "bader_charges": {"La256": 2.17, "O141": -1.35, "O117": -1.34, "O144": -1.4, "O129": -1.35, "O123": -1.4, "O126": -1.4}, "their_changes_from_the_clean_stack": {"O141": 0.02, "O117": 0.03, "O144": 0.02, "O129": 0.01, "O123": 0.01, "O126": 0.01}, "spin_on_the_near_atoms_muB": 0.0, "shift_of_the_oxide's_bands_eV_by_distance_from_that_interface": {"4 Å": 0.19, "8 Å": 0.29, "12 Å": 0.25, "15 Å": 0.15, "17 Å": 0.07}}, "r²SCAN": {"oxide_edges_nearest_the_defect_in_the_clean_stack_eV": {"valence": -3.3, "conduction": 1.28}, "those_edges_as_the_layer_of_defects_shifts_them_eV": {"valence": -3.02, "conduction": 1.56}, "peaks_that_it_adds_in_that_gap": "none found", "bader_electrons_gained_by_the_electrode": -0.39, "bader_charges": {"La256": 2.14, "O141": -1.32, "O117": -1.31, "O144": -1.37, "O129": -1.33, "O123": -1.38, "O126": -1.38}, "their_changes_from_the_clean_stack": {"O141": 0.01, "O117": 0.02, "O144": 0.01, "O129": 0.01, "O123": 0.01, "O126": 0.01}, "spin_on_the_near_atoms_muB": 0.0, "shift_of_the_oxide's_bands_eV_by_distance_from_that_interface": {"4 Å": 0.18, "8 Å": 0.28, "12 Å": 0.25, "15 Å": 0.15, "17 Å": 0.07}}}, "run_times": ["search of the defect's forms with the learned potential PET-MAD (255 atoms): 177 s on 16 vCPUs (Intel Xeon).", "relaxation with r²SCAN (255 atoms): 154 s on 16 vCPUs (AMD EPYC).", "single point with r²SCAN, 4 runs (255 atoms): 282 to 1,343 s each on 32 vCPUs (AMD EPYC, Intel Xeon).", "relaxation with r²SCAN, 5 runs (255 atoms): 432 to 950 s each on 32 vCPUs (AMD EPYC, Intel Xeon).", "relaxations with a learned potential, and not DFT (255 atoms): 9 s on one shared H100.", "single point with HSE06, 2 runs (255 atoms): 253 to 293 s each on one H100.", "relaxation with HSE06 (255 atoms): 40 s on one H200.", "single point with HSE06 (255 atoms): 215 s on one H200.", "relaxation with HSE06 (255 atoms): 3,488 s on 60 vCPUs (AMD EPYC).", "single point with LAK, 2 runs (255 atoms): 1,455 to 2,599 s each on 32 vCPUs (AMD EPYC, Intel Xeon)."]}